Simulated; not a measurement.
{"formula": "Mn2Ge", "space_group": "P6_3/mmc", "property": "dilute substitutional solute", "of": {"solute": "Zn"}, "method": {"name": "r²SCAN supercell, relaxed in a fixed cell and corrected for its strain", "program": "dft", "known_error": "In pure non-magnetic metals, plain r²SCAN missed 22 measured heats of solution by 0.13 eV on average and up to 0.5, 32 changes of volume by 0.6 Å³ and up to 3.8, with transition metals' the worst, and 18 bindings with a vacancy by 0.07 eV and up to 0.2, and all three heats at saturation were 0.3 to 0.7 eV too high; no compound was checked; no magnet was checked in this functional."}, "notes": ["One atom of Zn took the place of one of Ge or Mn in an antiferromagnetic supercell of 72 atoms that repeats every 10.2 Å, and the atoms were relaxed in the fixed cell. Each of five unlike sites was calculated.", "An element's sites are numbered in the order in which the structure lists them.", "The remaining notes are on the crystal's structure and ground state.", "A real form can lie above another if it is made at high pressure or temperature. DFT can also misrank two forms, as r²SCAN puts rutile above anatase, and hcp Co above bcc.", "A non-collinear magnetic order, of which none was calculated, may be lower.", "r²SCAN can give a metal moments that are too large, or that the real one lacks, and can choose the wrong order.", "r²SCAN's large moments on Mn made several metals' volumes over 5% too large in our tests."], "caution": "The crystal's structure or ground state is in some doubt; see the notes after the results.", "structure": {"cell": {"a": 4.326, "c": 5.338}, "sites": [["Mn", "2a", 0, 0, 0], ["Mn", "2c", "1/3", "2/3", 0.25], ["Ge", "2d", "1/3", "2/3", 0.75]], "relaxed_in": "r²SCAN", "starting_structure": "a calculated one from the Materials Project"}, "values": {"replaces": "Ge", "heat_of_solution_from_its_element_eV": -0.25, "chemical_potential_of_the_replaced_atom_for_that_heat_from_its_element_eV": -0.36, "heat_of_solution_at_saturation_eV": -0.12, "change_of_volume_Å3_per_solute_atom": -0.1}, "ground_state": {"method": "r²SCAN", "program": "dft", "energy_above_hull_meV_per_atom": 29, "magnetic_order": "antiferromagnetic"}, "notes_on_the_results": {"notes": ["Its heat of solution on Ge is −0.25 eV, counted from hcp Zn (space group P6_3/mmc), so dissolving it gives off heat. By these energies the host lies above a mixture of other phases, and so can't grow in equilibrium. The conditions that those would set stand in for its growth, with a chemical potential, counted from the element at 0 K, of −0.36 eV for Ge. The heat would be −0.09 eV on Ge, 0.53 eV on Mn1, 0.64 eV on Mn2 and 0.72 eV on Mn2. At saturation the heat on Ge is −0.12 eV, with chemical potentials, counted from the elements at 0 K, of −0.13 eV for Zn and −0.36 eV for Ge, in equilibrium with solid Mn₅Ge₃ from the Materials Project, solid Mn₅Ge₂ from the Materials Project and solid MnZn from the Materials Project. With little or no cost even then, it may dissolve far beyond the dilute limit, or form a compound that isn't listed. The host lies 29 meV per atom above its competing phases of other formulas, and is taken as level with them for the chemical potentials, which is a convention: setting them by the host and some of those phases could move a heat by many times that much.", "With the Zn on Ge, relaxing moves the nearest atoms: 11 Mn by 0.01 Å outwards on average. The Zn ends 0.03 Å off the site, and as nearest neighbours has 11 Mn at 2.50 to 2.86 Å. By the cell's stress and the host's bulk modulus, each atom of Zn would hardly change the crystal's volume, by −0.1 Å³. The Zn itself has next to no moment. The cell has a net moment of 0.12 μB.", "On Ge the Zn would change the volume by −0.6 Å³, and has 11 Mn at 2.50 to 2.84 Å. On Mn1 it would change the volume by +1.0 Å³, and has 8 Mn at 2.63 to 2.85 Å and 6 Ge at 2.85 to 2.94 Å. On Mn2 it would change the volume by +1.8 Å³, and has 5 Ge at 2.52 to 2.76 Å and 6 Mn at 2.78 to 2.84 Å. On Mn2 it would change the volume by +1.0 Å³, and has 5 Ge at 2.49 to 2.76 Å and 6 Mn at 2.80 Å.", "No site between the atoms was calculated. Each cell was relaxed again after the Zn had been pushed 0.3 Å off its place, so that no symmetry could hold it. That gained no more than 0.02 eV. A lower form may still have been missed. Zero-point motion and the entropy of vibrations are left out.", "The remaining notes are on the crystal's structure and ground state.", "Another structure of this formula, one built by analogy with a form of Ni₂Ge, in space group Pnma, lies 15 meV per atom below the crystal.", "In its magnetic order, a distortion strains the crystal by up to 0.6% and shifts atoms by up to 0.03 Å, which is averaged out in the structure that is given."]}, "run_times": {"this_property": ["Choice of a supercell: 2 s on 16 vCPUs (AMD EPYC).", "r²SCAN single point (12 atoms, 1,080 k-points, spin-polarised): 52 s on 16 vCPUs (AMD EPYC).", "r²SCAN single point, 6 runs (spin-polarised): from 46 s (12 atoms, 1,080 k-points) to 9.1 min (72 atoms, 180 k-points) on 16 vCPUs (AMD EPYC), summing to 37 min.", "r²SCAN single point (72 atoms, 180 k-points, spin-polarised): 15 min on 32 vCPUs (Intel Xeon).", "r²SCAN relaxation in a fixed cell, 15 runs (72 atoms, 18 k-points, spin-polarised): from 77 s (4 steps) to 4.3 min (7 steps) on 16 vCPUs (AMD EPYC), summing to 42 min.", "Together these used 29 vCPU-hours.", "Its runs, timed or not, include those on the perfect crystal, but not any shared ones behind its elements' energies and its competing phases."]}}